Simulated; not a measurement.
{"title": "Dissociative adsorption, on bare Cu(111): AlCl₃ monomer dissociates at its bond to Cl", "sort": "dissociative adsorption", "process": "Steps of this sort occur in chemical vapour and atomic layer deposition. These molecules and this surface are one of many combinations that were calculated for comparison, and need not be a working process.", "equation": "AlCl₃ → AlCl₂* + Cl*", "notation": "A star marks what is bound to the surface. AlCl₃ arrives as a monomer. Such compounds can form dimers or chains, and the energies leave out what it takes to part those.", "surface": "bare Cu(111)", "molecules": ["AlCl₃, aluminium trichloride"], "series": [{"series": "on several surfaces: AlCl₃ monomer dissociates at its bond to Cl", "what_changes": "the surface", "here": "bare Cu(111)"}, {"series": "on bare Cu(111): MCl₃ dissociates at its bond to Cl", "what_changes": "the central atom M", "here": "Al (monomer)"}, {"series": "on bare Cu(111): AlL₃ dissociates at its bond to L", "what_changes": "the ligand L", "here": "Cl (monomer)"}], "method": {"slab": "The slab was cut from the bulk crystal, with 4 atomic layers. The lowest 2 are held at the bulk's places. The cell has r²SCAN+rVV10's own lattice constants. For this record DFT relaxed all but the 32 held atoms of the slab's 64 (Cu₆₄), in a periodic cell of 10.07 by 10.07 Å at 120° (0.88 nm²) that is 22.5 Å high.", "dft": "Plane-wave PAW DFT in our DFT code, with a cutoff of 510 eV (around which the plane waves fade out), a 4×4 mesh of k-points shifted from Γ by 0.5 and 0.5 of a step, Gaussian smearing of 0.2 eV and a dipole correction. Each gas is one molecule in a box, at the same cutoff. Structures were converged on r²SCAN+rVV10's own forces, to 0.03 eV/Å unless a doubt says otherwise, by our optimiser, in which a learned potential only chooses the next point. Each energy is then a single point with a search for lower electronic states, magnetic ones included. The values in rev-vdW-DF2 and RPBE are such single points on r²SCAN+rVV10's structures, and not those methods' own minima or saddles. RPBE has no dispersion term, so can put a state that dispersion binds, as it does a large adsorbed molecule, far too high.", "search": "Paths were searched with the potential PET-MAD (PET-MAD-S 1.6, learned from r²SCAN without spin), with D3(BJ) added. From 4 choices of reacting atoms it relaxed 213 poses with the bonds half made, tried to climb from 26 of them to saddles, and drove the bonds from 20 other starts, and found 45 paths, repeats included. The choices were of these sorts: over one Cu atom; with the molecule's Al brought to a Cu atom bonded to nine Cu, and its Cl to a Cu atom bonded to nine Cu. A second learned potential made 149 further searches for saddles and relaxed 200 poses of the adsorbed gas. 9 of the lowest paths were then tried in DFT. The record gives one that runs downhill from the gas if there is one, and otherwise the lowest, preferring those without side reactions. Each saddle has a negative curvature in DFT, and was followed down on both sides. A lower path, or another reaction altogether, may exist. Any barrier between the gas and the path's start wasn't searched for in DFT.", "zero_point_terms": "They are harmonic, from the vibrations of 6 atoms at and around the reacting bonds, with all the others held. Each is for r²SCAN+rVV10's own states, and needn't suit a method whose value is between others.", "warnings": "The optimiser's points go through the program's interface for dynamics, which can warn of a trajectory's energy whenever the search jumps to an unrelated structure. A real change of electronic state at a given structure shows against its single point, and is then listed as a doubt."}, "known_errors": ["This sort of step missed our check against measurements. Against 10 barriers from the gas to the dissociation of H₂, CH₄ and NH₃ on elemental metals, derived from experiments, r²SCAN+rVV10 was off by 0.34 eV on average (55% of their mean size), and too low in 9. Of 24 differences over 0.3 eV between those cases, r²SCAN+rVV10 had the right sign in 24, and was off by 0.26 eV (35%) on average. Most of the references are for a rigid face, where ours relaxes. That of H₂ on Ru is on the way in from the gas, where ours is a later saddle. No precursor was checked.", "In 97 random steps of this kind, searched with one potential, a second search with twice the tries found a path more than 0.1 eV lower, or one with no barrier, in 16, where barriers averaged 0.9 eV. Three slower ones hadn't ended, and neither search can find a mechanism that wasn't among its routes.", "On our structures, mostly of non-metals, VASP's single points repeated 133 of r²SCAN+rVV10's barriers to 0.008 eV on average (1% of their mean size), and 159 reaction energies to 0.012 eV (1%). A finer k-mesh moved such values by under 0.01 eV on average (under 1%), and by 0.17 eV at most.", "Energies are electronic ones, extrapolated to no smearing, with no zero-point, thermal or entropy terms and no spin–orbit coupling. They hold for this slab and coverage, and the slab's size wasn't varied for this case."], "doubts": ["Some of these results are doubtful; see the notes after them."], "reacting_bonds": {"site_and_mechanism": "with the molecule's Al brought to a Cu atom bonded to nine Cu, and its Cl to a Cu atom bonded to nine Cu", "bonds_to_break": ["Al65–Cl67"], "pairs_that_the_search_drew_together": ["Al65–Cu60", "Cl67–Cu59"]}, "outcome": "One saddle was found on the path.", "values": [{"quantity": "barrier, for a part of the step", "definition": "The energy of the saddle less that of the path's start.", "eV": {"r²SCAN+rVV10": 0.18, "rev-vdW-DF2": 0.2, "RPBE": 0.21}, "agreement": "The slab's 2 methods with dispersion span 0.02 eV, or 11% of r²SCAN+rVV10's value.", "zero_point_term_to_add_eV": {"r²SCAN+rVV10": -0.01}}, {"quantity": "saddle's energy from the gas, for a part of the step", "definition": "The energy of the saddle less that of the reactants apart. It's negative where the saddle lies below the gas's level.", "eV": {"r²SCAN+rVV10": -1.44, "rev-vdW-DF2": -1.03, "RPBE": 0.03}, "agreement": "The slab's 2 methods with dispersion agree on the sign, and span 0.41 eV, or 28% of r²SCAN+rVV10's value.", "zero_point_term_to_add_eV": {"r²SCAN+rVV10": -0.01}}, {"quantity": "reverse barrier, for a part of the step", "definition": "The energy of the saddle less that of the path's end.", "eV": {"r²SCAN+rVV10": 0.11, "rev-vdW-DF2": 0.08, "RPBE": 0.02}, "agreement": "The slab's 2 methods with dispersion span 0.03 eV, or 27% of r²SCAN+rVV10's value.", "zero_point_term_to_add_eV": {"r²SCAN+rVV10": -0.01}}, {"quantity": "adsorption energy", "definition": "The energy of the path's start less that of the reactants apart. It's negative where the gas binds, before it reacts. Only places near the reacting sites were searched.", "eV": {"r²SCAN+rVV10": -1.62, "rev-vdW-DF2": -1.23, "RPBE": -0.18}, "agreement": "The slab's 2 methods with dispersion agree on the sign, and span 0.39 eV, or 24% of r²SCAN+rVV10's value. RPBE, without dispersion, has the same sign as r²SCAN+rVV10.", "zero_point_term_to_add_eV": {"r²SCAN+rVV10": 0.0}}, {"quantity": "reaction energy", "definition": "The energy of the path's end less that of the reactants apart. It's negative where the step releases energy. The product is the minimum in which this path ends, and may not be the lowest.", "eV": {"r²SCAN+rVV10": -1.55, "rev-vdW-DF2": -1.1, "RPBE": 0.0}, "agreement": "The slab's 2 methods with dispersion agree on the sign, and span 0.45 eV, or 29% of r²SCAN+rVV10's value.", "zero_point_term_to_add_eV": {"r²SCAN+rVV10": -0.01}}], "notes": ["Where two minima follow each other on the path, the saddle between them wasn't located. They can differ in conformation or in bonding.", "A separate search over sites and conformers found no product of this equation alone that lies more than 0.05 eV below this path's.", "No rate is given, since the barrier or the vibrations that were calculated don't support one."], "states": {"about": "All of these are r²SCAN+rVV10's, unless a key names another method. An atom's number is its place in the cell, and a bonded neighbour is any atom within about 1.3 times the sum of the covalent radii, which at a saddle can be a mere contact. Energies count from the surface before the step, with any arriving gas far away. An imaginary wavenumber is from DFT's curvature along a direction that the optimiser's model gave, so its size is a lower limit. Where a molecule has no bound empty level, its LUMO is a state of its box. A d band's centre is taken from 10 eV below the Fermi level to 5 eV above. The dipole is the whole cell's, and is positive where its positive end is on top.", "in_order": [{"state": "the surface before the step", "is": "a minimum", "bonded_neighbours_Å": {"Cu59": "9 Cu at 2.50 to 2.52", "Cu60": "9 Cu at 2.50 to 2.52"}, "bader_charges_e": {"Cu59": -0.03, "Cu60": -0.03}, "work_function_eV": 4.93, "d_band_centres_from_the_fermi_level_eV": {"Cu59": -2.64, "Cu60": -2.64}, "dipole_e_Å": 0.0}, {"state": "the arriving gas", "is": "a molecule of AlCl₃", "lengths_Å": {"Al65–Cl67": 2.07}, "bonded_neighbours_Å": {"Al65": "Cl67 2.07, Cl68 2.07, Cl66 2.07", "Cl67": "Al65 2.07"}, "bader_charges_e": {"Al65": 2.44, "Cl67": -0.81}, "homo_lumo_gap_eV": {"r²SCAN+rVV10": 6.51}}, {"state": "the path's start", "is": "a minimum", "energy_eV": -1.62, "lengths_Å": {"Al65–Cl67": 2.2, "Al65–Cu60": 2.65, "Cl67–Cu59": 3.33}, "bonded_neighbours_Å": {"Cu59": "9 Cu at 2.49 to 2.54", "Cu60": "9 Cu at 2.52 to 2.56, Cl67 2.56, Al65 2.65", "Al65": "Cl66 2.11, Cl67 2.20, Cl68 2.20, Cu57 2.48, Cu60 2.65, Cu61 2.66", "Cl67": "Al65 2.20, Cu60 2.56"}, "bader_charges_e": {"Cu59": 0.01, "Cu60": 0.03, "Al65": 2.31, "Cl67": -0.76, "sum over the atoms from the gas": -0.02}, "work_function_eV": 5.47, "dipole_e_Å": -0.25, "other_bonds_since_the_reactants": "Cu57–Al65, Cu60–Cl67, Cu61–Al65 and Cu61–Cl68 formed"}, {"state": "intermediate 1", "is": "a minimum", "energy_eV": -1.44, "lengths_Å": {"Al65–Cl67": 3.04, "Al65–Cu60": 2.55, "Cl67–Cu59": 2.38}, "other_bonds_since_the_reactants": "Cu56–Al65, Cu57–Al65, Cu60–Cl67 and Cu64–Cl67 formed"}, {"state": "the saddle", "is": "a saddle", "energy_eV": -1.44, "lengths_Å": {"Al65–Cl67": 3.48, "Al65–Cu60": 2.74, "Cl67–Cu59": 2.36}, "imaginary_wavenumber_per_cm": 16, "bonded_neighbours_Å": {"Cu59": "Cl67 2.36, 9 Cu at 2.49 to 2.63", "Cu60": "Cl67 2.39, 9 Cu at 2.47 to 2.63, Al65 2.74", "Al65": "Cl66 2.11, Cl68 2.12, Cu56 2.46, Cu57 2.48, Cu60 2.74", "Cl67": "Cu64 2.35, Cu59 2.36, Cu60 2.39"}, "bader_charges_e": {"Cu59": 0.14, "Cu60": 0.05, "Al65": 1.98, "Cl67": -0.54, "sum over the atoms from the gas": -0.18}, "work_function_eV": 5.57, "dipole_e_Å": -0.3, "other_bonds_since_the_reactants": "Cu56–Al65, Cu57–Al65 and Cu64–Cl67 formed"}, {"state": "intermediate 2", "is": "a minimum", "energy_eV": -1.57, "lengths_Å": {"Al65–Cl67": 4.74, "Al65–Cu60": 3.75, "Cl67–Cu59": 2.35}, "other_bonds_since_the_reactants": "Cu52–Al65, Cu52–Cl66, Cu53–Al65, Cu56–Al65, Cu57–Al65, Cu60–Cl67 and Cu64–Cl67 formed"}, {"state": "the path's end", "is": "a minimum", "energy_eV": -1.55, "lengths_Å": {"Al65–Cl67": 4.75, "Al65–Cu60": 3.81, "Cl67–Cu59": 2.35}, "bonded_neighbours_Å": {"Cu59": "Cl67 2.35, 9 Cu at 2.48 to 2.62", "Cu60": "Cl67 2.36, 9 Cu at 2.48 to 2.61", "Al65": "Cl66 2.10, Cl68 2.18, Cu56 2.42, Cu53 2.42, Cu57 2.86, Cu52 2.95", "Cl67": "Cu64 2.35, Cu59 2.35, Cu60 2.36"}, "bader_charges_e": {"Cu59": 0.14, "Cu60": 0.15, "Al65": 2.08, "Cl67": -0.53, "sum over the atoms from the gas": -0.04}, "work_function_eV": 5.46, "dipole_e_Å": -0.24, "other_bonds_since_the_reactants": "Cu52–Al65, Cu53–Al65, Cu56–Al65, Cu57–Al65, Cu57–Cl68, Cu60–Cl67 and Cu64–Cl67 formed"}]}, "structures": {"about": "Positions in Å of the reacting groups and the atoms that hold them, with the vacuum along +z. The slab is periodic in its plane, so two bonded atoms may be printed a cell apart. The minima and saddles are r²SCAN+rVV10's.", "the path's start": "Cu52 1.25 3.64 12.13; Cu53 2.51 5.82 12.14; Cu56 3.75 3.64 12.13; Cu57 5.02 5.82 12.10; Cu59 7.56 1.45 12.12; Cu60 6.27 3.63 12.21; Cu61 7.54 5.84 12.21; Cu64 8.83 3.62 12.11; Al65 6.01 5.23 14.30; Cl66 4.49 6.12 15.47; Cl67 6.25 3.09 14.71; Cl68 7.98 6.13 14.68", "the saddle": "Cu52 1.26 3.64 12.13; Cu53 2.52 5.81 12.18; Cu56 3.75 3.65 12.11; Cu57 5.01 5.83 12.11; Cu59 7.54 1.41 12.19; Cu60 6.21 3.68 12.23; Cu61 7.55 5.86 12.11; Cu64 8.84 3.67 12.19; Al65 4.57 4.60 14.22; Cl66 3.76 3.10 15.45; Cl67 7.59 2.89 14.02; Cl68 5.47 6.20 15.28", "the path's end": "Cu52 1.28 3.65 12.19; Cu53 2.48 5.82 12.09; Cu56 3.74 3.61 12.09; Cu57 5.02 5.83 12.25; Cu59 7.54 1.40 12.19; Cu60 6.24 3.65 12.18; Cu61 7.55 5.85 12.11; Cu64 8.85 3.67 12.19; Al65 3.18 4.75 14.15; Cl66 2.00 4.07 15.75; Cl67 7.56 2.90 13.99; Cl68 4.97 5.80 14.83"}, "notes_on_the_results": {"doubts": ["Al65–Cl67 parted between the path's start and intermediate 1, where no saddle was located, so the saddles given are those of other parts of the step."]}, "run_times": ["search for the step's paths with the learned potential PET-MAD and D3(BJ) (68 atoms): 1,618 s on 16 vCPUs (AMD EPYC).", "first guesses at the step's saddles with the learned potential PET-MAD and D3(BJ) (68 atoms): 237 s on 16 vCPUs (AMD EPYC).", "searches for saddles and their ends with a learned potential, and not DFT, 3 runs (68 atoms): 5 to 154 s each on one shared H100.", "turning groups about their bonds, with no energies: 3 s on 4 vCPUs (AMD EPYC).", "relaxations with a learned potential, and not DFT, 2 runs (68 atoms): 13 to 39 s each on one shared H100.", "checks of the proposed structures with the learned potential PET-MAD and D3(BJ), 2 runs (68 atoms): 20 to 49 s each on 8 vCPUs (AMD EPYC, Intel Xeon).", "r²SCAN+rVV10 relaxation in our DFT code, with the learned potential PET-MAD choosing the steps, 9 runs (64 to 68 atoms): 60 to 586 s each on 16 vCPUs (AMD EPYC, Intel Xeon).", "r²SCAN+rVV10 single point in our DFT code, with a search for lower electronic states, 14 runs (64 to 68 atoms): 388 to 1,312 s each on 16 vCPUs (AMD EPYC, AMD EPYC 9755, Intel Xeon, Intel Xeon 6975P-C).", "r²SCAN+rVV10 relaxation of a molecule in our DFT code, with the learned potential PET-MAD choosing the steps (4 atoms): 19 s on 8 vCPUs (AMD EPYC).", "r²SCAN+rVV10 single point of a molecule in our DFT code, with a search for lower electronic states (4 atoms): 19 s on 8 vCPUs (AMD EPYC).", "r²SCAN+rVV10 search for saddles and their ends in our DFT code, with the learned potential PET-MAD choosing the steps (68 atoms): 13,148 s on 16 vCPUs (Intel Xeon).", "search for the lowest product with the learned potential PET-MAD and D3(BJ) (68 atoms): 286 s on 16 vCPUs (AMD EPYC).", "rev-vdW-DF2 single point of a molecule in our DFT code, with a search for lower electronic states (4 atoms): 13 s on 8 vCPUs (AMD EPYC).", "RPBE single point of a molecule in our DFT code, with a search for lower electronic states (4 atoms): 10 s on 8 vCPUs (AMD EPYC).", "rev-vdW-DF2 single point in our DFT code, with a search for lower electronic states (64 atoms): 186 s on 16 vCPUs (AMD EPYC).", "RPBE single point in our DFT code, with a search for lower electronic states (64 atoms): 213 s on 16 vCPUs (AMD EPYC).", "rev-vdW-DF2 single points on 3 structures in our DFT code, with a search for lower electronic states (68 atoms): 1,068 s on 16 vCPUs (Intel Xeon).", "RPBE single points on 3 structures in our DFT code, with a search for lower electronic states (68 atoms): 1,663 s on 16 vCPUs (Intel Xeon).", "r²SCAN+rVV10 force constants by finite differences in our DFT code, 4 runs (64 to 68 atoms): 257 to 6,448 s each on 16 vCPUs (AMD EPYC, Intel Xeon).", "r²SCAN+rVV10 force constants by finite differences in our DFT code (4 atoms): 55 s on 8 vCPUs (AMD EPYC)."]}